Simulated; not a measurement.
{"formula": "K6Mn3Br14", "space_group": "P3", "property": "orbital make-up of the electronic states", "method": {"name": "r²SCAN+U+rVV10 (U = 1.7 eV on Mn), with Löwdin's projections of the states", "program": "our DFT code", "known_error": "In our tests on eleven compounds of Cr to Ni, VASP's U, which acts on other orbitals than our DFT code's, gave the d states 1 to 9 points more of the valence edge, in one made the lowest empty state another band's, and moved the d states' centre up by up to 0.4 eV and the anion's p down by up to 0.6 in the five where those were compared, while another choice of orbitals often changes a share by 10 to 60% of itself."}, "notes": ["Our DFT code projects the states on free atoms' orbitals, made orthogonal by Löwdin's method, and our own script averages over energy, so counts and shares are approximate.", "A shell's centre is the mean energy of the middle 80% of its filled states, over all its element's atoms, and its marks are the means around their 10% and 90% points. Its count includes its share of the bonds, so a formally empty shell has one too.", "Energies are from the valence-band top, and states are counted down to −12 eV, or −17 for K 3p and Br 4p. A shell may have gaps between its marks, so its centre is a mean and needn't be a level. Weight in a distant band can pull a mark far out, and the centre too.", "The U lowers the filled states of the shell that it acts on and raises the empty ones, so these figures depend on its size.", "The shares of the highest filled and the lowest empty state are means over any states that are degenerate with them. Those within 0.3 eV can differ, since a flatter band nearby can outweigh that state.", "The rest of the states lies in shells that aren't named, such as most elements' outer s, or in no orbital, as between the atoms. Most metals' empty p shells aren't projected on, so their neighbours' counts and shares take in part of that weight.", "These states are calculated without spin–orbit coupling, which would split Br 4p.", "The remaining notes are on the crystal's structure and ground state.", "In our tests on five chlorides and bromides, the gap in r²SCAN with a U was up to 1.5 eV too narrow.", "r²SCAN+U+rVV10 can choose the wrong magnetic order, or give one to a crystal that really has none."], "caution": "The crystal's structure or ground state is in some doubt; see the notes after the results.", "structure": {"cell": {"a": 11.341, "c": 6.83}, "sites": [["K", "3d", 0.045, 0.4801, 0], ["K", "3d", 0.284, 0.1967, 0.506], ["Mn", "1a", 0, 0, 0.0814], ["Mn", "1b", "1/3", "2/3", 0.5835], ["Mn", "1c", "2/3", "1/3", 0.7248], ["Br", "1a", 0, 0, 0.7178], ["Br", "1b", "1/3", "2/3", 0.2182], ["Br", "3d", 0.0707, 0.2325, 0.2155], ["Br", "3d", 0.1876, 0.7567, 0.7172], ["Br", "3d", 0.4595, 0.253, 0.9365], ["Br", "3d", 0.5335, 0.1266, 0.5168]], "relaxed_in": "r²SCAN+U+rVV10 (U = 1.7 eV on Mn)", "starting_structure": "a calculated one from the Alexandria database"}, "values": {"filled_shells": {"K 3p": {"electrons_per_atom": 6.0, "centre_eV": -12.27, "lower_mark_eV": -12.3, "upper_mark_eV": -12.2}, "Mn 3d": {"electrons_per_atom": 5.2, "centre_eV": -3.35, "lower_mark_eV": -5.0, "upper_mark_eV": -0.9}, "Br 4p": {"electrons_per_atom": 5.6, "centre_eV": -1.7, "lower_mark_eV": -3.3, "upper_mark_eV": -0.7}}, "shares_within_0.3_eV_of_the_valence_band_top_percent": {"Br 4p": 79, "Mn 3d": 19, "the rest": 1}, "shares_within_0.3_eV_of_the_conduction_band_bottom_percent": {"Br 4p": 74, "Mn 3d": 24, "the rest": 2}, "shares_of_the_highest_filled_state_percent": {"Br 4p": 83, "Mn 3d": 16, "the rest": 1}, "shares_of_the_lowest_empty_state_percent": {"Br 4p": 74, "Mn 3d": 24, "the rest": 2}, "other_spins_edge_below_the_valence_band_top_eV": 0.7, "other_spins_edge_above_the_conduction_band_bottom_eV": 2.37, "top_and_bottom_have_opposite_spins": false}, "ground_state": {"method": "r²SCAN+U+rVV10", "program": "our DFT code", "energy_above_hull_meV_per_atom": 53, "magnetic_order": "ferromagnetic", "kind_of_order_is_decided_in_this_method": false}, "notes_on_the_results": {"notes": ["The highest energy at which K 3p holds most of the states is −12.12 eV, and the next band begins 7.05 eV above that.", "The remaining notes are on the crystal's structure and ground state.", "The magnetic order is undecided, since the lowest states are too close to rank with confidence.", "The Mn ions lie on a symmetry axis and, by a rough count from the net moment, may have their d level partly filled, and no run started from a Jahn–Teller distortion that alternates from ion to ion. So r²SCAN+U+rVV10 could have missed a gap that needs such a distortion, or an order of the orbitals or charges.", "The electrons with a U may settle in several states, and this is the lowest that a search found in this cell."]}, "run_times": {"this_property": ["Our DFT code, r²SCAN+U+rVV10 single point with density of states (23 atoms, 80 k-points, 288-point k-mesh for the density of states, spin-polarised): 6.6 min on 16 vCPUs (Intel Xeon)."]}}